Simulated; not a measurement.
{"formula": "C12H12Br2N2Zn", "space_group": "P-1", "property": "band gap", "method": {"name": "HSE06, without phonons or spin–orbit coupling, but for the values that name the coupling", "program": "dft", "known_error": "In our tests on ten ionic halides to which it gave 4 to 6 eV, HSE06 was 1.1 to 2.6 eV narrower than the measured band gap."}, "notes": ["HSE06's band edges were sought on its k-mesh, at points where the ground state's bands lie at or near their edges, and where its own levels pointed to a narrower gap. So a place that symmetry doesn't fix is usually taken from those bands, and is only rough.", "Coordinates of k are in the reciprocal axes of the conventional cell."], "values": {"band_gap_eV": 4.62, "gap_type": "indirect", "valence_top_at": "zone-boundary point k = (0, 0.5, 0)", "conduction_bottom_at": "zone-boundary point k = (0, 0.5, −0.5)", "least_direct_gap_eV": 4.65, "least_direct_gap_at": "near k = (0.04, 0.46, −0.33)", "band_gap_with_spin_orbit_eV": 4.55}, "structure": {"cell": {"a": 5.506, "b": 8.812, "c": 13.839, "alpha": 89.63, "beta": 97.52, "gamma": 94.5}, "sites": [["N", "2i", 0.1389, 0.3176, 0.1668], ["N", "2i", 0.2352, 0.6161, 0.3183], ["H", "2i", -0.0036, 0.461, 0.3784], ["H", "2i", -0.0004, 0.79, 0.7172], ["H", "2i", 0.0643, 0.7341, 0.0705], ["H", "2i", 0.1406, 0.9425, 0.5937], ["H", "2i", 0.2089, 0.3442, 0.5414], ["H", "2i", 0.251, 0.4148, 0.0421], ["H", "2i", 0.2607, 0.079, 0.5155], ["H", "2i", 0.2761, 0.9961, 0.3421], ["H", "2i", 0.3242, 0.9475, 0.8183], ["H", "2i", 0.3183, 0.0049, 0.0747], ["H", "2i", 0.4576, 0.7853, 0.2638], ["H", "2i", 0.5183, 0.8614, 0.068], ["Zn", "2i", 0.3924, 0.4498, 0.2549], ["C", "2i", 0.0199, 0.7818, 0.796], ["C", "2i", 0.0161, 0.8432, 0.4069], ["C", "2i", 0.0611, 0.3098, 0.5836], ["C", "2i", 0.053, 0.5808, 0.3717], ["C", "2i", 0.0566, 0.7511, 0.9925], ["C", "2i", 0.0921, 0.034, 0.5427], ["C", "2i", 0.1195, 0.3329, 0.0695], ["C", "2i", 0.2015, 0.8699, 0.8536], ["C", "2i", 0.2061, 0.8788, 0.3508], ["C", "2i", 0.2231, 0.8557, 0.9547], ["C", "2i", 0.3096, 0.7633, 0.3079], ["C", "2i", 0.4141, 0.9444, 0.0238], ["Br", "2i", 0.3413, 0.4258, 0.8462], ["Br", "2i", 0.4722, 0.7116, 0.614]], "relaxed_in": "r²SCAN+rVV10", "starting_structure": "a measured one from the Crystallography Open Database"}, "ground_state": {"method": "r²SCAN+rVV10", "program": "dft", "energy_above_hull_meV_per_atom": 161, "band_gap_eV": 3.75, "magnetic_order": "none"}, "notes_on_the_results": {"notes": ["At their nearest, the two edges' k-points lie 0.23 Å⁻¹ apart.", "The gap with spin–orbit coupling is HSE06's, less the 0.07 eV that the coupling takes from the gap in r²SCAN on this structure."]}, "run_times": {"this_property": ["HSE06 single point with band energies (58 atoms, 12 k-points, bands at 9 k-points): 43 s on 32 vCPUs (AMD EPYC).", "r²SCAN single point, 2 runs (58 atoms): 15 s (16 k-points) and 17 s (60 k-points) on 16 vCPUs (AMD EPYC).", "r²SCAN single point with band energies, 3 runs (58 atoms, 16 k-points): from 15 s (bands at 30 k-points) to 24 s (bands at 81 k-points) on 16 vCPUs (AMD EPYC), summing to 59 s.", "r²SCAN+SOC single point with band energies (58 atoms, 16 k-points, with a search for the band edges over many further k-points): 39 s on 16 vCPUs (AMD EPYC).", "Together these used 58 vCPU-minutes.", "Of these, the runs added for a study of the band edges with spin–orbit coupling (methods run: r²SCAN, r²SCAN+SOC) used 35 vCPU-minutes.", "A calculation may also rest on runs that weren't added for it."]}}